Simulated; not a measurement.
{"formula": "Zn3WN4", "space_group": "Pmn2_1", "property": "point defect", "of": {"defect": "interstitial N"}, "method": {"name": "HSE06 supercell at one k-point, with the atoms held where r²SCAN left them after a search in PBEsol, and corrected for its size", "program": "VASP 6.6.1, with our DFT code for the band gap and the permittivities, and pydefect 0.10.1 for the correction", "known_error": "This sort of defect wasn't checked systematically, but donors' levels deeper than 0.1 eV were 0.3 eV from measured ones on average, and anion vacancies' 0.5 eV."}, "notes": ["Charges from +3 to −3 were calculated, in a supercell of 64 atoms whose images lie 10.1 Å apart. There, at one mean-value k-point, away from Γ, VASP relaxed 24 defect structures with PBEsol, and then, with r²SCAN, the best at each charge that the defect held. A relaxation stops, often at its first step in the second functional, once it is predicted to gain under 4 meV more in the first or 8 meV in the second, and that gain is counted. One that runs out of steps may have up to 50 meV left. The size correction (after Kumagai and Oba) uses a static permittivity of 11.4 to 13.6 by axis.", "Each charge's spin was chosen at a k-point that splits degenerate levels, and in PBEsol unless another came close there, so a higher one may be the true one. Only its likeliest places were calculated, so a lower one may have been missed. Only the nearest neighbours are listed, so longer bonds may be left out.", "The remaining notes are on the crystal's structure and ground state.", "The gap in r²SCAN is typically 20 to 30% too narrow, by our tests."], "caution": "Some of these results are doubtful; see the notes after them.", "structure": {"cell": {"a": 6.514, "b": 5.634, "c": 5.309}, "sites": [["Zn", "2a", 0, 0.1676, 0], ["Zn", "4b", 0.2487, 0.3324, 0.4993], ["W", "2a", 0, 0.83, 0.5], ["N", "2a", 0, 0.1433, 0.6163], ["N", "2a", 0, 0.8292, 0.1498], ["N", "4b", 0.2366, 0.6735, 0.6159]], "relaxed_in": "r²SCAN", "starting_structure": "a calculated one from the Materials Project"}, "values": {"host_band_gap_eV": 3.84, "stable_charges": [3, 2, 1, 0, -1], "further_charges_may_be_stable": true, "transition_levels": [{"charges": "+3/+2", "above_valence_band_eV": 0.23, "below_conduction_band_eV": 3.61}, {"charges": "+2/+1", "above_valence_band_eV": 0.37, "below_conduction_band_eV": 3.48}, {"charges": "+1/0", "above_valence_band_eV": 1.4, "below_conduction_band_eV": 2.45}, {"charges": "0/-1", "above_valence_band_eV": 2.56, "below_conduction_band_eV": 1.28}]}, "ground_state": {"method": "r²SCAN", "program": "our DFT code", "energy_above_hull_meV_per_atom": 0, "magnetic_order": "none"}, "notes_on_the_results": {"notes": ["VASP then ran HSE06 on eight of the defect's structures and on the perfect cell, with the atoms held. Those are the states that were stable in r²SCAN or might become so, and the hybrid hasn't tested any other charge. The valence-band top is the perfect cell's highest level, moved by r²SCAN's step from its k-point to the true top, and the gap of 3.8 eV is HSE06's by our DFT code. These values leave out spin–orbit coupling, which hardly changes the ground state's gap.", "As the Fermi level rises through the gap, the defect's charge goes from +3 to +2, then +1, then 0, then −1. (+3/+2) lies 0.23 eV above the valence-band top and 3.61 eV below the conduction-band bottom. (+2/+1) lies 0.37 eV above the valence-band top and 3.48 eV below the conduction-band bottom. (+1/0) lies 1.40 eV above the valence-band top and 2.45 eV below the conduction-band bottom. (0/−1) lies 2.56 eV above the valence-band top and 1.28 eV below the conduction-band bottom.", "Counting from the valence-band top, the study from r²SCAN's energies, in the same gap, has (+3/+2) at 0.23 eV; (+2/+1) at 0.57 eV; (+1/0) at 1.42 eV; (0/−1) at 2.53 eV; (−1/−3) at 3.75 eV.", "At a charge of −1, it has 1 N at 1.44 Å. At a charge of 0, with one unpaired electron and 71% of the atoms' spin on two N, it has 1 N at 1.37 Å. At a charge of +1, it has 1 N at 1.26 Å, and one N atom has moved 0.8 Å away from it. At a charge of +2, with one unpaired electron and 68% of the atoms' spin on three N, it has 1 N at 1.21 Å. At a charge of +3, it has 1 N at 1.15 Å, and 3 Zn atoms have moved 0.6 to 0.8 Å away from it.", "At a charge of +3, HSE06 leaves a force of 2.8 eV/Å, net of any in the perfect cell, on an atom, so that state might gain up to some tenths of an eV by relaxing.", "That near the valence-band top, and at so high a charge, (+3/+2) may not lie in the gap at all, given the error of the correction for the cell's size. The search stops at a charge of +3, though the defect has more electrons to lose. So a level may be missing where the Fermi level is low.", "The charge +2 is stable by only 0.07 eV, which is within this method's error, so it may not be stable at all. HSE06 often makes so wide a gap too narrow, by a few tenths of an eV or, in the widest, by over 2 eV, so levels may lie further from one edge or both than is given, and one just inside the true gap may be missed."]}, "run_times": {"this_property": ["Our DFT code, r²SCAN single point (16 atoms, 48 k-points): 11 s on 4 vCPUs (AMD EPYC).", "Our DFT code, HSE06 single point with band energies (16 atoms, 54 k-points, bands at 6 k-points): 1.8 min on 16 vCPUs (AMD EPYC).", "Our DFT code, r²SCAN single point with band energies (16 atoms, 108 k-points, bands at 4 k-points): 21 s on 4 vCPUs (AMD EPYC).", "Our DFT code, r²SCAN DFPT Γ-point phonons, permittivity and Born charges with their ground state (16 atoms, 48 k-points, further k-points of its own for the field's response): 45 s on 16 vCPUs (AMD EPYC).", "pydefect, finite-size charge corrections, 42 runs: 1 to 3 s each on 4 vCPUs, summing to 98 s.", "Its runs, timed or not, include those on the perfect crystal, and the semilocal search for the defect's structures."]}}